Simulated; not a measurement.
{"material": "Ir(111) on IrO₂(100) (rutile structure)", "family": "metal films on metallic oxides", "design": {"metal": "Ir(111)", "substrate": "IrO2(100)"}, "interface": "Ir(111) on IrO₂(100) (rutile structure)", "metal_structure": "fcc", "model": "A clean film on a clean face, at 0 K. It is strained to a common cell with at least six of its atoms to a layer, and never to a smaller one or a multiple of that, even where the two lattices match, so it usually meets the face at many different sites. The work of adhesion is the work to part them, or twice the metal's surface energy if that is less. The contact angle follows from it by the Young–Dupré equation.", "method": "r²SCAN+rVV10 with PAW at 450 eV, in the DFT code. The learned potential PET-MAD searched for the face's reconstruction and the film's placing, and DFT relaxed the lowest that it found, with the ceramic's lower half held and the film's outer layers rigid. There is no dipole correction. Each material's crystal and surface energy, and an insulator's band edges, were calculated once beforehand, and aren't among this design's timed runs.", "check_against_measurements": {"summary": "No measurement of wetting was found for these crystals, so the values are unchecked. On insulating oxides and halides, the same method's changes were 0.73 J/m² off, against 0.84 for predicting none.", "properties": {}}, "known_limit": "There is no Hubbard U, and no spin unless the metal is a magnet, so the oxide's metal ions at the cut face may be poorly described.", "work_of_adhesion_J_per_m2": 2.83, "work_to_part_J_per_m2": 2.83, "work_to_part_before_sides_relax_J_per_m2": 3.72, "work_to_part_by_PET_MAD_J_per_m2": 2.02, "given_back_as_sides_relax_J_per_m2": {"film": 0.11, "ceramic": 0.77}, "contact_angle_degrees": 91, "metal_surface_energy_J_per_m2": 2.91, "ceramic_surface_energy_mean_of_both_faces_J_per_m2": 2.69, "first_layer_above_highest_ceramic_atom_angstrom": 1.89, "first_layer_to_nearest_ceramic_atom": {"Ir–O": {"least_angstrom": 1.99, "mean_angstrom": 2.55, "film_atoms": 14, "film_atoms_near_the_least": 6, "near_means_within_angstrom": 0.35}, "Ir–Ir": {"least_angstrom": 2.61, "mean_angstrom": 2.86, "film_atoms": 14, "film_atoms_near_the_least": 10, "near_means_within_angstrom": 0.35}}, "in_the_top_angstrom_of_a_cell_of_the_bare_face": "1 O and 1 Ir", "area_angstrom2": 84.8, "film_principal_strains": [-0.0013, -0.0475], "angle_as_laid_between_film_shortest_in_plane_bond_and_face_shortest_repeat_degrees": 0.0, "k_mesh": [6, 2, 1], "crystals": ["IrO₂ is indexed in P42/mnm, with a = 4.473 Å, c = 3.159 Å, as DFT relaxed it. It started from the Crystallography Open Database's entry 2101854, which PET-MAD relaxed first."], "structure_relaxed_by_PET_MAD": {"cell_angstrom": [[-4.473, 0.0, 0.0], [0.0, -18.955, 0.0], [0.0, 0.0, 27.906]], "elements": ["O", "O", "O", "O", "O", "O", "Ir", "Ir", "Ir", "Ir", "Ir", "Ir", "O", "O", "O", "O", "O", "O", "O", "O", "O", "O", "O", "O", "Ir", "Ir", "Ir", "Ir", "Ir", "Ir", "O", "O", "O", "O", "O", "O", "O", "O", "O", "O", "O", "O", "Ir", "Ir", "Ir", "Ir", "Ir", "Ir", "O", "O", "O", "O", "O", "O", "O", "O", "O", "O", "O", "O", "Ir", "Ir", "Ir", "Ir", "Ir", "Ir", "O", "O", "O", "O", "O", "O", "Ir", "Ir", "Ir", "Ir", "Ir", "Ir", "Ir", "Ir", "Ir", "Ir", "Ir", "Ir", "Ir", "Ir", "Ir", "Ir", "Ir", "Ir", "Ir", "Ir", "Ir", "Ir", "Ir", "Ir", "Ir", "Ir", "Ir", "Ir", "Ir", "Ir", "Ir", "Ir", "Ir", "Ir", "Ir", "Ir", "Ir", "Ir", "Ir", "Ir", "Ir", "Ir", "Ir", "Ir", "Ir", "Ir", "Ir", "Ir", "Ir", "Ir", "Ir", "Ir", "Ir", "Ir", "Ir", "Ir"], "positions_angstrom": [[-2.95, -15.798, 5.5], [-2.95, -12.639, 5.5], [-2.95, -9.48, 5.5], [-2.95, -6.321, 5.5], [-2.95, -3.162, 5.5], [-2.95, -0.003, 5.5], [-2.269, -14.219, 6.424], [-2.269, -11.06, 6.424], [-2.269, -7.901, 6.424], [-2.269, -4.742, 6.424], [-2.269, -1.583, 6.424], [-2.269, -17.378, 6.424], [-1.324, -15.798, 7.242], [-1.324, -12.639, 7.242], [-1.324, -9.48, 7.242], [-1.324, -6.321, 7.242], [-1.324, -3.162, 7.242], [-1.324, -0.002, 7.242], [-3.548, -14.217, 7.863], [-3.548, -11.058, 7.863], [-3.548, -7.899, 7.863], [-3.548, -4.739, 7.863], [-3.548, -1.58, 7.863], [-3.548, -17.376, 7.863], [-4.473, -15.796, 8.658], [-4.473, -12.637, 8.658], [-4.473, -9.478, 8.658], [-4.473, -6.319, 8.658], [-4.473, -3.16, 8.658], [-4.473, -0.0, 8.658], [-0.856, -14.216, 9.526], [-0.856, -11.057, 9.526], [-0.856, -7.898, 9.526], [-0.856, -4.739, 9.526], [-0.856, -1.58, 9.526], [-0.856, -17.375, 9.526], [-3.13, -15.795, 10.089], [-3.123, -12.637, 10.077], [-3.13, -9.479, 10.089], [-3.142, -6.317, 10.115], [-3.146, -3.16, 10.126], [-3.142, -0.003, 10.116], [-2.206, -14.208, 10.903], [-2.206, -11.062, 10.904], [-2.22, -7.905, 10.933], [-2.241, -4.738, 10.976], [-2.241, -1.579, 10.976], [-2.22, -17.365, 10.933], [-1.256, -15.777, 11.639], [-1.242, -12.636, 11.621], [-1.256, -9.494, 11.638], [-1.286, -6.343, 11.696], [-1.306, -3.159, 11.75], [-1.285, 0.025, 11.696], [-3.439, -14.189, 12.401], [-3.439, -11.082, 12.402], [-3.477, -7.93, 12.455], [-3.562, -4.746, 12.507], [-3.562, -1.575, 12.507], [-3.476, -17.344, 12.455], [0.082, -15.729, 13.185], [0.095, -12.636, 13.176], [0.081, -9.545, 13.186], [-0.014, -6.384, 13.282], [-0.07, -3.161, 13.385], [-0.014, 0.062, 13.284], [-1.009, -14.162, 13.805], [-1.009, -11.11, 13.806], [-1.034, -8.062, 13.831], [-1.174, -4.868, 13.818], [-1.174, -1.451, 13.816], [-1.031, -17.211, 13.832], [-5.667, -19.507, 15.641], [-3.434, -18.13, 15.746], [-5.641, -22.116, 15.887], [-3.422, -20.81, 15.738], [-5.668, -24.725, 15.64], [-3.422, -23.42, 15.739], [-5.701, -27.436, 15.788], [-3.433, -26.101, 15.741], [-5.708, -30.201, 15.781], [-3.457, -28.804, 15.562], [-5.708, -32.988, 15.781], [-3.464, -31.594, 15.562], [-5.702, -35.75, 15.791], [-3.457, -34.386, 15.557], [-2.693, -19.414, 17.941], [-4.946, -18.071, 17.973], [-2.7, -22.119, 17.986], [-4.931, -20.756, 18.024], [-2.694, -24.822, 17.94], [-4.931, -23.479, 18.024], [-2.718, -27.534, 17.959], [-4.945, -26.164, 17.971], [-2.728, -30.24, 17.952], [-4.952, -28.879, 17.943], [-2.727, -32.952, 17.952], [-4.956, -31.596, 17.932], [-2.718, -35.658, 17.961], [-4.952, -34.311, 17.943], [-4.224, -19.411, 20.193], [-1.987, -18.057, 20.193], [-4.224, -22.119, 20.193], [-1.987, -20.765, 20.193], [-4.224, -24.827, 20.193], [-1.987, -23.473, 20.193], [-4.224, -27.534, 20.193], [-1.987, -26.181, 20.193], [-4.224, -30.242, 20.193], [-1.987, -28.888, 20.193], [-4.224, -32.95, 20.193], [-1.987, -31.596, 20.193], [-4.224, -35.658, 20.193], [-1.987, -34.304, 20.193], [-5.715, -19.411, 22.406], [-3.478, -18.057, 22.406], [-5.715, -22.119, 22.406], [-3.478, -20.765, 22.406], [-5.715, -24.827, 22.406], [-3.478, -23.473, 22.406], [-5.715, -27.534, 22.406], [-3.478, -26.18, 22.406], [-5.715, -30.242, 22.406], [-3.478, -28.888, 22.406], [-5.715, -32.95, 22.406], [-3.478, -31.596, 22.406], [-5.715, -35.658, 22.406], [-3.478, -34.304, 22.406]]}, "structure_relaxed_by_DFT": {"cell_angstrom": [[-4.473, 0.0, 0.0], [0.0, -18.955, 0.0], [0.0, 0.0, 27.906]], "elements": ["O", "O", "O", "O", "O", "O", "Ir", "Ir", "Ir", "Ir", "Ir", "Ir", "O", "O", "O", "O", "O", "O", "O", "O", "O", "O", "O", "O", "Ir", "Ir", "Ir", "Ir", "Ir", "Ir", "O", "O", "O", "O", "O", "O", "O", "O", "O", "O", "O", "O", "Ir", "Ir", "Ir", "Ir", "Ir", "Ir", "O", "O", "O", "O", "O", "O", "O", "O", "O", "O", "O", "O", "Ir", "Ir", "Ir", "Ir", "Ir", "Ir", "O", "O", "O", "O", "O", "O", "Ir", "Ir", "Ir", "Ir", "Ir", "Ir", "Ir", "Ir", "Ir", "Ir", "Ir", "Ir", "Ir", "Ir", "Ir", "Ir", "Ir", "Ir", "Ir", "Ir", "Ir", "Ir", "Ir", "Ir", "Ir", "Ir", "Ir", "Ir", "Ir", "Ir", "Ir", "Ir", "Ir", "Ir", "Ir", "Ir", "Ir", "Ir", "Ir", "Ir", "Ir", "Ir", "Ir", "Ir", "Ir", "Ir", "Ir", "Ir", "Ir", "Ir", "Ir", "Ir", "Ir", "Ir", "Ir", "Ir"], "positions_angstrom": [[-2.95, -15.798, 5.5], [-2.95, -12.639, 5.5], [-2.95, -9.48, 5.5], [-2.95, -6.321, 5.5], [-2.95, -3.162, 5.5], [-2.95, -0.003, 5.5], [-2.269, -14.219, 6.424], [-2.269, -11.06, 6.424], [-2.269, -7.901, 6.424], [-2.269, -4.742, 6.424], [-2.269, -1.583, 6.424], [-2.269, -17.378, 6.424], [-1.324, -15.798, 7.242], [-1.324, -12.639, 7.242], [-1.324, -9.48, 7.242], [-1.324, -6.321, 7.242], [-1.324, -3.162, 7.242], [-1.324, -0.002, 7.242], [-3.548, -14.217, 7.863], [-3.548, -11.058, 7.863], [-3.548, -7.899, 7.863], [-3.548, -4.739, 7.863], [-3.548, -1.58, 7.863], [-3.548, -17.376, 7.863], [-4.473, -15.796, 8.658], [-4.473, -12.637, 8.658], [-4.473, -9.478, 8.658], [-4.473, -6.319, 8.658], [-4.473, -3.16, 8.658], [-4.473, -0.0, 8.658], [-0.856, -14.216, 9.526], [-0.856, -11.057, 9.526], [-0.856, -7.898, 9.526], [-0.856, -4.739, 9.526], [-0.856, -1.58, 9.526], [-0.856, -17.375, 9.526], [-3.119, -15.795, 10.093], [-3.113, -12.636, 10.082], [-3.119, -9.478, 10.093], [-3.126, -6.313, 10.115], [-3.126, -3.159, 10.128], [-3.126, -0.005, 10.115], [-2.203, -14.212, 10.899], [-2.203, -11.062, 10.899], [-2.211, -7.904, 10.923], [-2.227, -4.736, 10.971], [-2.227, -1.583, 10.971], [-2.211, -17.369, 10.923], [-1.252, -15.777, 11.624], [-1.248, -12.636, 11.614], [-1.252, -9.496, 11.625], [-1.255, -6.342, 11.659], [-1.267, -3.159, 11.731], [-1.255, 0.024, 11.659], [-3.428, -14.193, 12.376], [-3.428, -11.08, 12.375], [-3.452, -7.934, 12.418], [-3.526, -4.74, 12.49], [-3.526, -1.578, 12.49], [-3.451, -17.339, 12.418], [0.091, -15.73, 13.137], [0.104, -12.637, 13.122], [0.091, -9.544, 13.137], [0.023, -6.398, 13.217], [-0.046, -3.159, 13.366], [0.024, 0.08, 13.216], [-1.021, -14.165, 13.722], [-1.021, -11.109, 13.722], [-1.044, -8.049, 13.744], [-1.156, -4.911, 13.779], [-1.155, -1.408, 13.778], [-1.044, -17.225, 13.743], [-5.7, -19.512, 15.637], [-3.461, -18.127, 15.667], [-5.674, -22.115, 15.817], [-3.446, -20.808, 15.693], [-5.7, -24.718, 15.637], [-3.446, -23.422, 15.693], [-5.723, -27.437, 15.692], [-3.461, -26.103, 15.667], [-5.727, -30.202, 15.693], [-3.484, -28.82, 15.586], [-5.727, -32.982, 15.693], [-3.492, -31.592, 15.577], [-5.723, -35.747, 15.691], [-3.484, -34.364, 15.588], [-2.732, -19.411, 17.876], [-4.981, -18.071, 17.894], [-2.736, -22.115, 17.916], [-4.967, -20.757, 17.965], [-2.732, -24.819, 17.876], [-4.967, -23.473, 17.965], [-2.749, -27.522, 17.872], [-4.98, -26.159, 17.894], [-2.757, -30.232, 17.862], [-4.988, -28.872, 17.877], [-2.757, -32.953, 17.862], [-4.993, -31.592, 17.871], [-2.749, -35.662, 17.871], [-4.988, -34.312, 17.877], [-4.252, -19.407, 20.126], [-2.015, -18.053, 20.126], [-4.252, -22.115, 20.126], [-2.015, -20.761, 20.126], [-4.252, -24.823, 20.126], [-2.015, -23.469, 20.126], [-4.252, -27.531, 20.126], [-2.015, -26.177, 20.126], [-4.252, -30.238, 20.126], [-2.015, -28.885, 20.126], [-4.252, -32.946, 20.126], [-2.015, -31.592, 20.126], [-4.252, -35.654, 20.126], [-2.015, -34.3, 20.126], [-5.743, -19.407, 22.34], [-3.506, -18.053, 22.34], [-5.743, -22.115, 22.34], [-3.506, -20.761, 22.34], [-5.743, -24.823, 22.34], [-3.506, -23.469, 22.34], [-5.743, -27.531, 22.34], [-3.506, -26.177, 22.34], [-5.743, -30.238, 22.34], [-3.506, -28.885, 22.34], [-5.743, -32.946, 22.34], [-3.506, -31.592, 22.34], [-5.743, -35.654, 22.34], [-3.506, -34.3, 22.34]]}, "run_times": ["search of a film's placings with PET-MAD (128 atoms): 173 s on 16 vCPUs (AMD EPYC).", "r²SCAN+rVV10 relaxation of a slab, 5 runs (56 to 128 atoms): 40 to 1,241 s each on 16 vCPUs (AMD EPYC, Intel Xeon)."]}